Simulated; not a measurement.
{"formula": "TbPS4", "space_group": "I4_1/acd", "property": "surface energy and band edges", "of": {"face": "(1 1 2)", "terminations": ["S, with half a plane of S at 0.38 Å and S at 1.17 Å beneath it as cut", "S, with half a plane of S at 0.26 Å and S at 1.05 Å beneath it as cut"]}, "method": {"name": "r²SCAN on a slab, with HSE06 for the band edges that are marked so", "program": "our DFT code", "known_error": "In our tests on ten faces, ionisation energies were on average 0.4 eV off in HSE06 and 0.8 in r²SCAN, and up to 1.1 and 1.7 too low (MgO), and seven faces' affinities 0.3 and 0.4 eV off on average, and up to 0.9 and 1.2; the surface energy is untested."}, "notes": ["The band edges are the crystal's own, and leave out the face's states in the gap, which either side may hold.", "The cut isn't flat, but goes round some atoms.", "The cut breaks 8.6 Tb–S (2.83 to 3.01 Å) bonds per nm², for the two new faces together.", "The slab's two sides differ, so its energy and stress are their means, and any pair of numbers is in the order of the terminations.", "The band edges leave out the 4f levels of Tb, which may really lie in the gap and set the ionisation energy or the affinity.", "The slab is bare and stoichiometric. A learned potential (PET-OMat) chose its cut and starting positions, from which r²SCAN relaxed it, with its middle held. A reconstruction may have been missed.", "The remaining notes are on the crystal's structure and ground state.", "Tb is calculated as trivalent, with its 4f electrons held in the core, so their moment and levels are left out. Its PAW file is pslibrary's, regenerated with an added f projector that was set by agreement with VASP.", "The gap in r²SCAN is usually too narrow, but the 4f levels that are left out, above all Pr's and Tb's, can really lie inside a wide gap, and make the real one narrower still."], "values": {"mean_surface_energy_J_per_m2": 0.28, "ionisation_energy_eV": [6.76, 6.85], "electron_affinity_eV": [4.19, 4.27], "ionisation_energy_hse06_eV": [7.19, 7.28], "electron_affinity_hse06_eV": [3.98, 4.06], "filled_surface_states_above_valence_top_eV": 0.14, "mean_tensile_surface_stress_averaged_over_directions_N_per_m": 0.1, "outer_atoms_move_out_from_slab_middle_A": [{"S": -0.23}, {"S": -0.38}]}, "structure": {"origin_choice": 2, "cell": {"a": 10.755, "c": 19.102}, "sites": [["Tb", "8a", 0, 0.25, 0.375], ["Tb", "8b", 0, 0.25, 0.125], ["P", "16e", 0.0376, 0, 0.25], ["S", "32g", 0.0662, 0.0038, 0.839], ["S", "32g", 0.0884, 0.1134, 0.0031]], "relaxed_in": "r²SCAN", "starting_structure": "a measured one from the Crystallography Open Database", "slab": {"atoms": 144, "thickness_A": 17.8, "surface_cell": {"a": 12.21, "b": 15.21, "gamma": 90.0}}}, "ground_state": {"method": "r²SCAN", "program": "our DFT code", "energy_above_hull_meV_per_atom": 0, "magnetic_order_without_4f_moments": "none"}, "run_times": {"this_property": ["The learned potential PET-OMat, first guess at the structure, which DFT may not use (48 atoms): 14 s on 4 vCPUs (AMD EPYC).", "The learned potential PET-OMat, screening and relaxations of candidate slabs, 5 runs: from 10 s (at most 128 atoms) to 9.1 min (at most 200 atoms, 6 faces) on 16 vCPUs (AMD EPYC), summing to 24 min.", "Our DFT code, r²SCAN relaxation in a fixed cell, 6 runs (cell with vacuum): from 60 s (96 atoms, 4 k-points, 6 steps) to 7.4 min (240 atoms, 2 k-points, 6 steps) on 16 vCPUs, summing to 17 min.", "Our DFT code, r²SCAN single point, 12 runs: from 14 s (48 atoms, 14 k-points) to 2.9 min (144 atoms, 4 k-points, cell with vacuum) on 16 vCPUs, summing to 11 min.", "Our DFT code, r²SCAN single point (48 atoms, 12 k-points): 33 s on 4 vCPUs (Intel Xeon).", "Our DFT code, r²SCAN single point with band energies, 4 runs: from 11 s (48 atoms, 16 k-points, bands at 1 k-point) to 14 min (240 atoms, 2 k-points, bands at 10 k-points, cell with vacuum) on 16 vCPUs, summing to 22 min.", "Our DFT code, r²SCAN single point with band energies (48 atoms, 2×2×2 k-mesh, bands at 1 k-point): 24 s on 4 vCPUs (Intel Xeon).", "Our DFT code, HSE06 single point with band energies (48 atoms, 2×2×2 k-mesh, bands at 2 k-points): 4.5 min on 32 vCPUs (AMD EPYC).", "Our DFT code, HSE06 single point, 2 runs (cell with vacuum): 19 min (144 atoms, 1 k-point) and 40 min (96 atoms, 2 k-points) on 32 vCPUs (AMD EPYC).", "Our DFT code, HSE06 single point (96 atoms, 1 k-point, cell with vacuum): 4.4 min on 16 vCPUs (AMD EPYC).", "Together these used 55 vCPU-hours.", "These runs were for 3 cuts of its faces together."]}}